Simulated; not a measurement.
{"material": "Rh(001) on B-ended NbB₂(0001) (aluminium diboride structure)", "family": "metal films on ceramics with which they would react", "design": {"metal": "Rh(001)", "substrate": "NbB2(0001):B"}, "interface": "Rh(001) on B-ended NbB₂(0001) (aluminium diboride structure)", "metal_structure": "fcc", "model": "A clean film on a clean face, at 0 K. It is strained to a common cell with at least six of its atoms to a layer, and never to a smaller one or a multiple of that, even where the two lattices match, so it usually meets the face at many different sites. The work of adhesion is the work to part them, or twice the metal's surface energy if that is less. The contact angle follows from it by the Young–Dupré equation.", "method": "r²SCAN+rVV10 with PAW at 450 eV, in the DFT code. The learned potential PET-MAD searched for the face's reconstruction and the film's placing, and DFT relaxed the lowest that it found, with the ceramic's lower half held and the film's outer layers rigid. There is no dipole correction. Each material's crystal and surface energy, and an insulator's band edges, were calculated once beforehand, and aren't among this design's timed runs.", "check_against_measurements": {"summary": "This method failed its check. On 45 pairs that would react, changes in the work of adhesion were 1.3 J/m² from those of liquid drops, mostly read at second hand, where 0.45 was allowed and predicting none gives 0.94. Under half of the large changes had the right sign. The drops' works were divided by 0.78, for temperature. A real drop lies on the products of its reaction, while this film lies on the unreacted crystal. The angle was not scored, and the height and any barrier are unchecked.", "properties": {}}, "work_of_adhesion_J_per_m2": 5.22, "work_to_part_J_per_m2": 5.22, "work_to_part_before_sides_relax_J_per_m2": 5.94, "work_to_part_by_PET_MAD_J_per_m2": 4.34, "given_back_as_sides_relax_J_per_m2": {"film": 0.67, "ceramic": 0.05}, "contact_angle_degrees": 46, "metal_surface_energy_J_per_m2": 3.08, "ceramic_surface_energy_mean_of_both_faces_J_per_m2": 3.32, "first_layer_above_highest_ceramic_atom_angstrom": 1.63, "first_layer_to_nearest_ceramic_atom": {"Rh–B": {"least_angstrom": 2.13, "mean_angstrom": 2.16, "film_atoms": 8, "film_atoms_near_the_least": 8, "near_means_within_angstrom": 0.35}, "Rh–Nb": {"least_angstrom": 3.04, "mean_angstrom": 3.43, "film_atoms": 8, "film_atoms_near_the_least": 3, "near_means_within_angstrom": 0.35}}, "in_the_top_angstrom_of_a_cell_of_the_bare_face": "2 B", "area_angstrom2": 58.2, "film_principal_strains": [0.0125, 0.0022], "angle_as_laid_between_film_shortest_in_plane_bond_and_face_shortest_repeat_degrees": 0.0, "k_mesh": [5, 3, 1], "structure_relaxed_by_PET_MAD": {"cell_angstrom": [[4.65, 2.684, 0.0], [-7.749, 8.053, 0.0], [0.0, 0.0, 26.639]], "elements": ["B", "B", "B", "B", "B", "B", "B", "B", "B", "B", "B", "B", "B", "B", "Nb", "Nb", "Nb", "Nb", "Nb", "Nb", "Nb", "B", "B", "B", "B", "B", "B", "B", "B", "B", "B", "B", "B", "B", "B", "Nb", "Nb", "Nb", "Nb", "Nb", "Nb", "Nb", "B", "B", "B", "B", "B", "B", "B", "B", "B", "B", "B", "B", "B", "B", "Nb", "Nb", "Nb", "Nb", "Nb", "Nb", "Nb", "Rh", "Rh", "Rh", "Rh", "Rh", "Rh", "Rh", "Rh", "Rh", "Rh", "Rh", "Rh", "Rh", "Rh", "Rh", "Rh", "Rh", "Rh", "Rh", "Rh", "Rh", "Rh", "Rh", "Rh", "Rh", "Rh", "Rh", "Rh", "Rh", "Rh", "Rh", "Rh"], "positions_angstrom": [[-4.657, 6.23, 13.719], [-3.096, 3.545, 13.638], [-1.529, 6.239, 13.683], [3.074, 3.595, 13.638], [0.011, 3.584, 13.655], [-3.132, 8.961, 13.715], [1.539, 0.924, 13.681], [-3.067, 7.152, 13.725], [-1.521, 4.455, 13.64], [0.013, 7.127, 13.684], [-0.001, 1.819, 13.638], [1.542, 4.468, 13.658], [-6.19, 7.19, 13.72], [3.08, 1.816, 13.683], [-4.646, 8.051, 12.078], [-3.098, 5.37, 12.036], [-1.552, 8.059, 12.079], [-1.549, 2.685, 11.993], [0.0, 5.369, 12.023], [0.001, 0.002, 12.034], [1.549, 2.687, 12.022], [-4.651, 6.266, 10.353], [-3.102, 3.585, 10.329], [-1.555, 6.271, 10.346], [3.103, 3.575, 10.328], [-0.001, 3.579, 10.328], [-3.099, 8.946, 10.352], [1.553, 0.888, 10.345], [-3.101, 7.16, 10.353], [-1.554, 4.478, 10.328], [-0.004, 7.165, 10.346], [0.002, 1.784, 10.327], [1.55, 4.474, 10.329], [-6.199, 7.156, 10.352], [3.104, 1.782, 10.346], [-4.65, 8.053, 8.665], [-3.1, 5.369, 8.665], [-1.55, 8.053, 8.665], [-1.55, 2.684, 8.665], [0.0, 5.369, 8.665], [0.0, 0.0, 8.665], [1.55, 2.684, 8.665], [-4.65, 6.264, 6.991], [-3.1, 3.579, 6.991], [-1.55, 6.264, 6.991], [3.099, 3.579, 6.991], [-0.0, 3.579, 6.991], [-3.1, 8.948, 6.991], [1.549, 0.895, 6.991], [-3.099, 7.159, 6.991], [-1.549, 4.474, 6.991], [0.001, 7.159, 6.991], [0.001, 1.79, 6.991], [1.55, 4.474, 6.991], [-6.199, 7.159, 6.991], [3.1, 1.79, 6.991], [-4.649, 8.054, 5.5], [-3.1, 5.369, 5.5], [-1.55, 8.054, 5.5], [-1.55, 2.685, 5.5], [0.0, 5.369, 5.5], [0.0, 0.0, 5.5], [1.55, 2.685, 5.5], [-1.877, 8.589, 15.421], [-3.205, 10.921, 15.069], [-4.646, 13.417, 15.035], [-6.086, 15.907, 15.073], [0.315, 10.159, 15.442], [-0.979, 12.429, 15.602], [-6.971, 12.07, 15.608], [-8.314, 14.392, 15.602], [-2.44, 6.855, 17.393], [-3.759, 9.229, 17.391], [-5.103, 11.59, 17.383], [-6.455, 13.931, 17.382], [-0.079, 8.221, 17.391], [-1.474, 10.549, 17.392], [-2.842, 12.894, 17.384], [-4.193, 15.234, 17.384], [-1.937, 8.712, 19.245], [-3.293, 11.061, 19.245], [-4.65, 13.41, 19.245], [-6.006, 15.759, 19.245], [0.388, 10.054, 19.245], [-0.969, 12.403, 19.245], [-6.974, 12.068, 19.245], [-8.33, 14.417, 19.245], [-2.422, 6.867, 21.139], [-3.778, 9.216, 21.139], [-5.134, 11.564, 21.139], [-6.49, 13.913, 21.139], [-0.097, 8.209, 21.139], [-1.453, 10.558, 21.139], [-2.809, 12.907, 21.139], [-4.165, 15.256, 21.139]]}, "structure_relaxed_by_DFT": {"cell_angstrom": [[4.65, 2.684, 0.0], [-7.749, 8.053, 0.0], [0.0, 0.0, 26.639]], "elements": ["B", "B", "B", "B", "B", "B", "B", "B", "B", "B", "B", "B", "B", "B", "Nb", "Nb", "Nb", "Nb", "Nb", "Nb", "Nb", "B", "B", "B", "B", "B", "B", "B", "B", "B", "B", "B", "B", "B", "B", "Nb", "Nb", "Nb", "Nb", "Nb", "Nb", "Nb", "B", "B", "B", "B", "B", "B", "B", "B", "B", "B", "B", "B", "B", "B", "Nb", "Nb", "Nb", "Nb", "Nb", "Nb", "Nb", "Rh", "Rh", "Rh", "Rh", "Rh", "Rh", "Rh", "Rh", "Rh", "Rh", "Rh", "Rh", "Rh", "Rh", "Rh", "Rh", "Rh", "Rh", "Rh", "Rh", "Rh", "Rh", "Rh", "Rh", "Rh", "Rh", "Rh", "Rh", "Rh", "Rh", "Rh", "Rh"], "positions_angstrom": [[-4.658, 6.227, 13.679], [-3.1, 3.542, 13.6], [-1.523, 6.234, 13.639], [3.069, 3.595, 13.599], [0.016, 3.586, 13.602], [-3.137, 8.963, 13.675], [1.539, 0.932, 13.635], [-3.064, 7.152, 13.687], [-1.519, 4.456, 13.602], [0.012, 7.119, 13.639], [0.001, 1.823, 13.601], [1.533, 4.463, 13.603], [-6.189, 7.196, 13.682], [3.07, 1.819, 13.635], [-4.652, 8.059, 12.026], [-3.099, 5.369, 11.976], [-1.546, 8.048, 12.029], [-1.55, 2.684, 11.936], [0.003, 5.363, 11.973], [0.001, 0.001, 11.972], [1.547, 2.689, 11.972], [-4.651, 6.266, 10.34], [-3.102, 3.585, 10.32], [-1.555, 6.269, 10.33], [3.103, 3.575, 10.319], [-0.003, 3.578, 10.311], [-3.098, 8.945, 10.339], [1.552, 0.888, 10.328], [-3.101, 7.161, 10.34], [-1.553, 4.478, 10.32], [-0.002, 7.166, 10.33], [0.002, 1.785, 10.319], [1.552, 4.476, 10.311], [-6.197, 7.156, 10.339], [3.106, 1.785, 10.328], [-4.65, 8.053, 8.665], [-3.1, 5.369, 8.665], [-1.55, 8.053, 8.665], [-1.55, 2.684, 8.665], [0.0, 5.369, 8.665], [0.0, 0.0, 8.665], [1.55, 2.684, 8.665], [-4.65, 6.264, 6.991], [-3.1, 3.579, 6.991], [-1.55, 6.264, 6.991], [3.099, 3.579, 6.991], [-0.0, 3.579, 6.991], [-3.1, 8.948, 6.991], [1.549, 0.895, 6.991], [-3.099, 7.159, 6.991], [-1.549, 4.474, 6.991], [0.001, 7.159, 6.991], [0.001, 1.79, 6.991], [1.55, 4.474, 6.991], [-6.199, 7.159, 6.991], [3.1, 1.79, 6.991], [-4.649, 8.054, 5.5], [-3.1, 5.369, 5.5], [-1.55, 8.054, 5.5], [-1.55, 2.685, 5.5], [0.0, 5.369, 5.5], [0.0, 0.0, 5.5], [1.55, 2.685, 5.5], [-1.884, 8.596, 15.362], [-3.219, 10.933, 15.026], [-4.65, 13.416, 14.976], [-6.082, 15.893, 15.033], [0.316, 10.154, 15.384], [-0.98, 12.423, 15.572], [-6.973, 12.069, 15.577], [-8.319, 14.396, 15.57], [-2.45, 6.856, 17.327], [-3.754, 9.226, 17.326], [-5.096, 11.591, 17.306], [-6.45, 13.934, 17.307], [-0.079, 8.226, 17.327], [-1.48, 10.541, 17.327], [-2.853, 12.887, 17.306], [-4.205, 15.23, 17.306], [-1.939, 8.713, 19.171], [-3.296, 11.062, 19.171], [-4.652, 13.41, 19.171], [-6.008, 15.759, 19.171], [0.385, 10.055, 19.171], [-0.971, 12.404, 19.171], [-6.976, 12.068, 19.171], [-8.333, 14.417, 19.171], [-2.424, 6.867, 21.065], [-3.78, 9.216, 21.065], [-5.136, 11.565, 21.065], [-6.492, 13.914, 21.065], [-0.099, 8.209, 21.065], [-1.455, 10.558, 21.065], [-2.811, 12.907, 21.065], [-4.167, 15.256, 21.065]]}, "notes_on_the_results": {"warnings": ["By PET-MAD's energies of known phases, these two would react, by 0.23 eV an atom. This is their contact before any new phase has grown."]}, "run_times": ["search of a film's placings with PET-MAD (95 atoms): 65 s on 16 vCPUs (AMD EPYC).", "r²SCAN+rVV10 relaxation of a slab, 5 runs (32 to 95 atoms): 29 to 334 s each on 16 vCPUs (AMD EPYC, Intel Xeon)."]}